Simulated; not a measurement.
{"formula": "Te2O5", "space_group": "P2_1", "property": "core-level shift in X-ray photoemission", "of": {"line": "Te 3d", "reference": "NiTe₂, in space group 164"}, "method": {"name": "r²SCAN without spin–orbit coupling, with a core electron taken out of one atom in a supercell of 56 atoms, and the valence electrons relaxed (ΔSCF). Our own script subtracts the reference crystal's result", "program": "VASP 6.6.1, with our DFT code and pydefect 0.10.1 for a charged supercell's images", "known_error": "In our tests on 16 lines of oxides with a gap, 11 shifts were 0.4 to 1.5 eV above the measured ones, by 1.1 on average, and the others, which were Ti's and those of the narrow-gap Bi₂O₂Se, were up to 0.8 below them."}, "notes": ["The hole leaves the supercell charged. The screening part includes a correction of +0.52 eV for its periodic images, with the electrons' permittivity of 3.7 to 4.8 that our DFT code gives in r²SCAN.", "Counted from the valence band's top, as the known error's measurements of such crystals are too, a shift tells as much of that top as of the atom's charge. Counted from the Fermi level, as most spectra are, the line would lie higher by up to that top's real distance from the conduction band. The top is r²SCAN's, whose error differs between kinds of state, so a small shift between two crystals with unlike tops may be the functional's.", "The sites of Te are numbered as the structure lists them, and a value without a site is the mean over its atoms.", "A positive shift is a higher binding energy than the reference's. The initial-state part is from the level's depth in the ground state, and the screening part is positive where the hole is screened less well than in the reference. Satellites, vibrations and surfaces are left out.", "The level's depth is from the crystal's own cell, and the screening part from two runs of the supercell with the same settings, with the hole and without. There the hole's atom is a species of its own, and the others may have softer PAW files.", "The reference was calculated at its measured structure.", "The remaining notes are on the crystal's structure and ground state.", "The gap in r²SCAN is typically 20 to 30% too narrow, by our tests."], "values": {"binding_energy_from_the_valence_band_top_eV": 575.18, "binding_energy_shift_eV": 2.56, "initial_state_part_eV": 0.67, "screening_part_eV": 1.89, "binding_energy_from_the_valence_band_top_by_site_eV": {"Te1": 574.91, "Te2": 575.45}, "binding_energy_shift_by_site_eV": {"Te1": 2.29, "Te2": 2.83}, "initial_state_part_by_site_eV": {"Te1": 0.18, "Te2": 1.15}, "screening_part_by_site_eV": {"Te1": 2.1, "Te2": 1.68}, "counted_from": "the valence band's top", "reference_counted_from": "the Fermi level"}, "structure": {"cell": {"a": 5.411, "b": 4.73, "c": 8.029, "beta": 103.83}, "sites": [["Te", "2a", 0.1378, 0, 0.3785], ["Te", "2a", 0.2562, 0.3866, 0.0106], ["O", "2a", 0.0336, 0.6477, 0.0966], ["O", "2a", 0.1223, 0.3467, 0.4885], ["O", "2a", 0.1676, 0.5798, 0.7932], ["O", "2a", 0.333, 0.2078, 0.2238], ["O", "2a", 0.4692, 0.1464, 0.9085]], "relaxed_in": "r²SCAN", "starting_structure": "a measured one from the Crystallography Open Database"}, "ground_state": {"method": "r²SCAN", "program": "our DFT code", "energy_above_hull_meV_per_atom": 0, "magnetic_order": "none"}, "run_times": {"this_property": ["Our DFT code, r²SCAN DFPT permittivity and Born charges with their ground state (14 atoms, 90 k-points, 90-point k-mesh for the density and further k-points of its own for the field's response): 14 s on 16 vCPUs (AMD EPYC).", "pydefect, image-charge correction: 2 s on 4 vCPUs (AMD EPYC).", "Its runs, timed or not, include those on its reference."]}}